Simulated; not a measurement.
{"formula": "LaYb3S6", "space_group": "P2_1/m", "property": "altermagnetism and spin splitting", "method": {"name": "r²SCAN+rVV10", "program": "dft", "known_error": "Its classing of a given order agreed with a second analysis for all 137 antiferromagnets in our tests, so it is as sure as the calculated order and structure."}, "notes": ["These values belong to the calculated collinear order, which may well not be the real one, and another order would have others.", "The values leave out spin–orbit coupling.", "The remaining notes are on the crystal's structure and ground state.", "r²SCAN binds trivalent Yb too weakly, by about 0.6 eV for each Yb atom beyond its usual error, and divalent YbCl₂ by 0.4, in our tests against measurement. It also puts Yb's filled 4f levels too high, which narrows the gap of a compound of divalent Yb or closes it.", "r²SCAN+rVV10 can give a metal moments that are too large, or that the real one lacks, and can choose the wrong order."], "caution": "The crystal's structure or ground state is in some doubt; see the notes after the results.", "values": {"is_altermagnet": false, "largest_spin_moment_within_a_sphere_μB": 0.74}, "structure": {"cell": {"a": 11.234, "b": 3.984, "c": 10.858, "beta": 108.52}, "sites": [["La", "2e", 0.1991, 0.25, 0.0549], ["Yb", "2e", 0.0005, 0.25, 0.6836], ["Yb", "2e", 0.3345, 0.25, 0.4503], ["Yb", "2e", 0.5866, 0.25, 0.1615], ["S", "2e", 0.1075, 0.25, 0.4759], ["S", "2e", 0.2531, 0.25, 0.8009], ["S", "2e", 0.5515, 0.25, 0.3909], ["S", "2e", 0.5928, 0.25, 0.9173], ["S", "2e", 0.768, 0.25, 0.7266], ["S", "2e", 0.9609, 0.25, 0.1194]], "relaxed_in": "r²SCAN+rVV10", "starting_structure": "a calculated one from the Materials Project"}, "ground_state": {"method": "r²SCAN+rVV10", "program": "dft", "energy_above_hull_meV_per_atom": 56, "magnetic_order": "antiferromagnetic"}, "notes_on_the_results": {"notes": ["In the calculated order, spins are opposed in half of the Yb3–Yb3 pairs at 3.96 Å and in all of the Yb1–Yb1 pairs at 3.98 Å. An element's sites are numbered as they come in the structure. The real crystal's pattern can be another.", "It isn't an altermagnet, since a translation takes one spin's atoms to the other's, which makes the two spins' bands the same at every k-point. None of the orders that were searched is one.", "The remaining notes are on the crystal's structure and ground state.", "The crystal's relaxation moved far from the starting structure.", "With an open 4f shell on Yb, the crystal may really have a gap: in our tests r²SCAN left none in NaYbS₂, to which HSE06 gave 2.2 eV."]}}